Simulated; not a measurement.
{"formula": "Rb2GeOTeSe", "space_group": "C2/m", "property": "electric field gradients and quadrupole couplings", "method": {"name": "r²SCAN+rVV10", "program": "dft", "known_error": "In our tests on 74 crystals, 83 quadrupole couplings of various elements lay typically 10% from the measured ones, and within 25% four times in five, though small ones can be far off."}, "notes": ["The gradients are for atoms at rest. Vzz is the tensor's principal value of largest size. A coupling is the size of eQVzz/h, for the isotope's tabulated quadrupole moment Q (Stone, IAEA, INDC(NDS)-0833, 2021). A site's number counts its element's sites in the structure's order.", "Spin–orbit coupling is left out, which can move the gradients at and beside Te. In our tests it moved some heavy elements' by next to nothing, and Bi's in Bi₂Se₃ by over half.", "The remaining notes are on the crystal's structure and ground state.", "The gap in r²SCAN+rVV10 is typically 20 to 30% too narrow, by our tests."], "caution": "Some of these results are doubtful; see the notes after them.", "values": {"sites": {"Rb1": {"Vzz_1e21_V_per_m2": -5.35, "asymmetry": 0.71, "Vzz_axis": "along b (towards a neighbouring Te)", "isotope": "87Rb", "quadrupole_coupling_size_MHz": 17.3, "highest_NQR_line_MHz": 9.34}, "Rb2": {"Vzz_1e21_V_per_m2": -3.06, "asymmetry": 0.59, "Vzz_axis": "along b (towards a neighbouring Se)", "isotope": "87Rb", "quadrupole_coupling_size_MHz": 9.86, "highest_NQR_line_MHz": 5.21}, "Ge": {"Vzz_1e21_V_per_m2": 8.46, "asymmetry": 0.17, "isotope": "73Ge", "quadrupole_coupling_size_MHz": 40.1, "highest_NQR_line_MHz": 6.66}, "O": {"Vzz_1e21_V_per_m2": -9.72, "asymmetry": 0.81, "isotope": "17O", "quadrupole_coupling_size_MHz": 6.01, "highest_NQR_line_MHz": 1.64}, "Te": {"Vzz_1e21_V_per_m2": 65.0, "asymmetry": 0.0}, "Se": {"Vzz_1e21_V_per_m2": 35.8, "asymmetry": 0.17}}}, "structure": {"cell": {"a": 13.808, "b": 6.988, "c": 10.172, "beta": 128.12}, "sites": [["Rb", "4i", 0.0807, 0, 0.3623], ["Rb", "4i", 0.2362, 0, 0.1377], ["Ge", "4i", 0.4009, 0, 0.8406], ["O", "4g", 0, 0.3163, 0], ["Te", "4i", 0.4201, 0, 0.6098], ["Se", "4i", 0.2099, 0, 0.7763]], "relaxed_in": "r²SCAN+rVV10", "starting_structure": "a calculated one from the Open Quantum Materials Database"}, "ground_state": {"method": "r²SCAN+rVV10", "program": "dft", "energy_above_hull_meV_per_atom": 63, "magnetic_order": "none"}, "notes_on_the_results": {"notes": ["Where the asymmetry is near 1, Vzz's sign and axis say little."]}, "run_times": {"this_property": ["r²SCAN+rVV10 single point with electric field gradients (12 atoms, 108 k-points): 18 s on 16 vCPUs (Intel Xeon)."]}}